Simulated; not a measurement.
{"formula": "InAsS4", "space_group": "I-4", "property": "point defect", "of": {"defect": "Mo on As's site"}, "method": {"name": "HSE06 supercell at one k-point, with the atoms held where r²SCAN+rVV10 left them after a search in PBEsol, and corrected for its size", "program": "VASP 6.6.1, with our DFT code for the band gap and the permittivities, and pydefect 0.10.1 for the correction"}, "notes": ["Charges from +1 to −1 were calculated, in a supercell of 48 atoms whose images lie 11.4 Å apart. There, at one mean-value k-point, away from Γ, VASP relaxed eleven defect structures with PBEsol, and then, with r²SCAN+rVV10, the best at each charge that the defect held. A relaxation stops, often at its first step in the second functional, once it is predicted to gain under 4 meV more in the first or 8 meV in the second, and that gain is counted. One that runs out of steps may have up to 50 meV left. The size correction (after Kumagai and Oba) uses a static permittivity of 8.3 to 10.5 by axis.", "Where Mo has a partly filled d or f shell, its levels are less sure, since its structures and spins come from semilocal functionals, and a hybrid too can misplace such a shell.", "Each charge's spin was chosen at a k-point that splits degenerate levels, and in PBEsol unless another came close there, so a higher one may be the true one. Only the nearest neighbours are listed, so longer bonds may be left out.", "The remaining notes are on the crystal's structure and ground state.", "The gap in r²SCAN+rVV10 is typically 20 to 30% too narrow, by our tests."], "caution": "Some of these results are doubtful; see the notes after them.", "structure": {"cell": {"a": 5.703, "c": 9.33}, "sites": [["In", "2a", 0, 0, 0], ["As", "2c", 0, 0.5, 0.25], ["S", "8g", 0.2063, 0.2518, 0.3744]], "relaxed_in": "r²SCAN+rVV10", "starting_structure": "a calculated one from the Alexandria database"}, "values": {"host_band_gap_eV": 2.94, "stable_charges": [1, 0, -1], "transition_levels": [{"charges": "+1/0", "above_valence_band_eV": 1.27, "below_conduction_band_eV": 1.67}, {"charges": "0/-1", "above_valence_band_eV": 2.4, "below_conduction_band_eV": 0.53}]}, "ground_state": {"method": "r²SCAN+rVV10", "program": "our DFT code", "energy_above_hull_meV_per_atom": 84, "magnetic_order": "none"}, "notes_on_the_results": {"notes": ["VASP then ran HSE06 on three of the defect's structures and on the perfect cell, with the atoms held. Those are the states that were stable in r²SCAN or might become so, with any other spin that lay lowest in PBEsol but that neither of the two could hold, and the hybrid hasn't tested any other charge. The valence-band top is the perfect cell's highest level, moved by r²SCAN's step from its k-point to the true top, and the gap of 2.9 eV is HSE06's by our DFT code.", "As the Fermi level rises through the gap, the defect's charge goes from +1 to 0, then −1. (+1/0) lies 1.27 eV above the valence-band top and 1.67 eV below the conduction-band bottom. (0/−1) lies 2.40 eV above the valence-band top and 0.53 eV below the conduction-band bottom.", "Counting from the valence-band top, the study from r²SCAN+rVV10's energies, in the same gap, has (+1/0) at 1.41 eV; (0/−1) at 2.44 eV.", "At a charge of +1, it has 4 S at 2.20 Å, where As had 4 S at 2.18 Å. At a charge of 0, with one unpaired electron and 82% of the atoms' spin on one Mo, it has 4 S at 2.23 Å, where As had 4 S at 2.18 Å. At a charge of −1, with two unpaired electrons and 90% of the atoms' spin on one Mo, it has 4 S at 2.28 Å, where As had 4 S at 2.18 Å.", "HSE06 often makes so wide a gap too narrow, by a few tenths of an eV or, in the widest, by over 2 eV, so levels may lie further from one edge or both than is given, and one just inside the true gap may be missed."], "on_the_method": {"known_error": "Twenty donors' levels were 0.13 eV from measured ones on average, but the eight deeper than 0.1 eV were 0.3 off and the worst 1.2."}}, "run_times": {"this_property": ["Our DFT code, r²SCAN single point, 2 runs (6 atoms): 6 s (4×4×4 k-mesh) and 8 s (245 k-points) on 4 vCPUs.", "Our DFT code, r²SCAN single point with band energies, 2 runs (6 atoms, 4×4×4 k-mesh): 6 s (bands at 18 k-points) and 12 s (bands at 81 k-points) on 4 vCPUs (Intel Xeon 6975P-C).", "Our DFT code, HSE06 single point with band energies (6 atoms, 4×4×4 k-mesh, bands at 2 k-points): 19 s on 16 vCPUs (AMD EPYC).", "Our DFT code, r²SCAN single point with band energies (6 atoms, 5×5×5 k-mesh, bands at 4 k-points): 7 s on 4 vCPUs (AMD EPYC).", "Our DFT code, r²SCAN DFPT Γ-point phonons, permittivity and Born charges with their ground state (6 atoms, 5×5×5 k-mesh, further k-points of its own for the field's response): 26 s on 4 vCPUs (Intel Xeon 6975P-C).", "pydefect, finite-size charge corrections, 14 runs: 2 to 3 s each on 4 vCPUs, summing to 33 s.", "Its runs, timed or not, include those on the perfect crystal, and the semilocal search for the defect's structures."]}}